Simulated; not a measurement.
{"formula": "YbAs", "space_group": "Fm-3m", "property": "relaxed structure and ground state", "method": {"name": "r²SCANh", "program": "dft", "in_general": "The crystal is relaxed with density functional theory in a plane-wave PAW code, using r²SCANh, a hybrid of r²SCAN with a tenth of exact exchange, with spin. DFT starts from a learned potential's guess (PET-MAD or PET-OMat) where that lies near the starting structure, and from the starting structure too where the guess goes far. A few collinear magnetic orders are tried wherever a moment survives, and the relaxation keeps the starting symmetry unless such an order lowers it. All this is at 0 K, for perfectly ordered crystals, without zero-point energy, spin–orbit coupling, a Hubbard U or long-range dispersion forces. Here r²SCAN relaxes each crystal first and searches its magnetic orders. r²SCANh then relaxes it again on a coarser k-mesh, and its energy is corrected to the usual mesh by the change that r²SCAN shows between the two. That leaves an error of about 2 meV per atom in an insulator, and up to 20 in a metal. Where both functionals give a crystal no moments and a gap of over 0.15 eV, and r²SCAN shows that the coarser mesh displaces its structure, that is corrected in the same way."}, "notes": ["Yb's 4f electrons are in the valence. Functionals often place such levels poorly, and we haven't tested r²SCANh on them.", "r²SCANh began from r²SCAN's result, and ran on a coarser k-mesh. Its energy is corrected to the usual mesh by the change that r²SCAN shows between the two, which in a metal leaves it uncertain by 5 to 20 meV per atom."], "values": {"volume_Å3_per_atom": 24.39, "density_g_per_cm3": 8.44, "formation_energy_eV_per_atom": -1.281, "band_gap_eV": 0.0, "magnetic_order": "antiferromagnetic", "net_spin_moment_μB_per_formula_unit": 0.0, "largest_atomic_spin_moment_μB": 0.5}, "structure": {"cell": {"a": 5.8}, "sites": [["Yb", "4a", 0, 0, 0], ["As", "4b", 0.5, 0.5, 0.5]], "relaxed_in": "r²SCANh", "starting_structure": "a measured one from the Crystallography Open Database", "before_relaxation": {"space_group": "Fm-3m", "cell": {"a": 5.698}, "sites": [["Yb", "4a", 0, 0, 0], ["As", "4b", 0.5, 0.5, 0.5]]}}, "measured": ["Measured at an unlisted temperature: a = 5.698 Å (Wyckoff, Crystal Structures, volume 1, 1963; COD 9008770). The relaxed volume is 5.5% larger."], "notes_on_the_results": {"notes": ["Relaxed YbAs: space group Fm-3m, 2 atoms in the primitive cell, 24.39 Å³ per atom, 8.44 g/cm³", "Neighbours: Yb has 6 As at 2.90 Å [YbAs₆ octahedron]. As has 6 Yb at 2.90 Å.", "Formation energy: −1.281 eV per atom, from fcc Yb (space group Fm-3m) and grey As (space group R-3m).", "Magnetism: antiferromagnetic, with no net moment. Spins are opposed in 2/3 of the Yb–Yb pairs at 4.10 Å and in none at 5.80 Å. The spins form alternating (100) layers, 2.9 Å apart. The moments within atomic spheres, whose radii are about 0.4 of each atom's shortest bond and so grow with it, are Yb ±0.50, As ±0.04 μB. r²SCAN searched the magnetic orders from four collinear starts, and its best with opposed spins was then relaxed in r²SCANh, as were parallel spins. In r²SCANh it lies 33 meV per Yb below them, give or take 40 on these k-meshes, which is too little to rank them. In r²SCAN itself, the best order with opposed spins lies 21 meV per Yb below parallel spins.", "r²SCAN had relaxed the crystal to 24.09 Å³ per atom.", "Band gap (r²SCANh): none, so it is a metal. The run keeps the crystal's symmetry, so it would miss a gap that needs orbitals or charges to order."]}, "run_times": {"this_calculation": ["r²SCAN single point, 9 runs: from 2 s (2 atoms, 10×10×10 k-mesh, light settings) to 1.9 min (4 atoms, 2,048 k-points, spin-polarised) on 4 vCPUs (AMD EPYC), summing to 3.8 min.", "r²SCAN relaxation, 2 runs (2 atoms, spin-polarised): 41 s (12×12×12 k-mesh, 7 steps) and 51 s (16×16×16 k-mesh, 4 steps) on 4 vCPUs (AMD EPYC).", "r²SCAN relaxation (4 atoms, 2,048 k-points, spin-polarised, 4 steps): 90 s on 16 vCPUs (AMD EPYC).", "r²SCANh single point, 2 runs (spin-polarised): 2.5 min (2 atoms, 1,024 k-points) and 8.4 min (4 atoms, 512 k-points) on 16 vCPUs.", "r²SCANh relaxation, with its SCF unconverged (4 atoms, 512 k-points, spin-polarised): 84 s on 16 vCPUs (AMD EPYC).", "r²SCANh relaxation, 2 runs (spin-polarised, 4 steps): 3.2 min (2 atoms, 1,024 k-points) and 15 min (4 atoms, 512 k-points) on 16 vCPUs (AMD EPYC).", "Together these used 8.8 vCPU-hours."]}}